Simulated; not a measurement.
{"formula": "AgGaAl6", "space_group": "P4/mmm", "property": "optical response and colour of a metal", "method": {"name": "r²SCAN", "program": "dft", "known_error": "In our tests on 21 metals, its reflectance near 633 nm missed the measured one by 4 percentage points in the median, but by 19 to 28 in copper, TiN and AuAl₂, and in an earlier test by 38 in VN."}, "notes": ["The spectrum is that of independent particles, without local fields or spin–orbit coupling. The free electrons' damping isn't calculated, but taken as 0.1 eV. The transitions between bands are smeared by 0.1 eV, and their lifetimes, which would smooth peaks and dips, are left out.", "A reflectance is a flat surface's at normal incidence, and the colour is that of its mirror reflection in daylight. They and ε are means over polarisations. The film is free-standing and has that mean ε, and the sunlight is AM1.5G. The sphere is far smaller than the wavelength, and a value for a range is a mean over photon energy.", "The lowest plasmon is taken as the first energy at which ε₁ rises through zero with an ε₂ under 2, or under 5 if that zero is sharp. The strongest peak of energy loss can lie far higher. Over 8 eV ε₁ often grazes zero, so the plasmon can be many eV wide, and another zero could have counted. Its energy hasn't been tested against measurement."], "structure": {"cell": {"a": 4.963, "c": 5.458}, "sites": [["Ag", "1a", 0, 0, 0], ["Ga", "1b", 0, 0, 0.5], ["Al", "1c", 0.5, 0.5, 0], ["Al", "1d", 0.5, 0.5, 0.5], ["Al", "4i", 0, 0.5, 0.2522]], "relaxed_in": "r²SCAN", "starting_structure": "a calculated one from the Alexandria database"}, "values": {"unscreened_plasma_energy_of_free_electrons_eV": 10.08, "least_unscreened_plasma_energy_over_polarisations_eV": 9.43, "polarisation_of_plasmon_and_onset": "none, as they are those of the mean ε", "lowest_plasmon_eV": 15.13, "interband_onset_eV": null, "reflectance_percent": {"450 nm": 90, "550 nm": 90, "633 nm": 91, "650 nm": 91}, "permittivity_at_633_nm": {"ε1": -49, "ε2": 19}, "interband_ε2": {"0.5 eV": 179, "0.75 eV": 103, "1 eV": 59, "1.25 eV": 47, "1.5 eV": 31, "2 eV": 16, "3 eV": 5.4, "5 eV": 1.8}, "plasmonic_quality_−ε1/ε2_at_633_nm": 2.6, "colour_CIELAB": {"L*": 96, "a*": 0, "b*": 0, "C*": 0}, "sunlight_absorbed_by_an_opaque_piece_percent": 9, "daylight_through_a_10_nm_film_percent": 11, "width_of_hyperbolic_range_eV": 0.0, "absorption_of_a_small_sphere_in_water_um2_per_um3": {"400 to 700 nm": 3.0, "700 to 1350 nm": 0.77}, "mean_interband_ε2_from_800_to_2500_nm": 76}, "ground_state": {"method": "r²SCAN", "program": "dft", "energy_above_hull_meV_per_atom": 142, "magnetic_order": "none"}, "notes_on_the_results": {"notes": ["The free electrons' plasma energy is 10.08 eV (10.4 across c and 9.4 along c). With the transitions between bands, the lowest plasmon lies at 15.13 eV, where the mean ε₁ rises through zero and ε₂, with the free electrons' part, is 0.25.", "The mean ε₂ of the transitions between bands is already over 1 at 0.3 eV, the lowest energy that is looked at, so no onset is given. A clear window, in which it stays under 1 just above the plasmon, is looked for only where the plasmon lies under 5 eV.", "At 633 nm, depending on the polarisation, it reflects 93% across c and 86% along c, a contrast of 7 points.", "The absorption of a small sphere of it in water has no strong, clear peak between 0.5 and 5 eV, but rises to 57 μm² per μm³ by 5 eV. The sphere's plasmon needs ε₁ near −3.5 and a small ε₂."]}, "run_times": {"this_property": ["r²SCAN single point with independent-particle optics (8 atoms, 432 k-points, 68 bands, k·p interpolation between the k-points): 44 s on 4 vCPUs (AMD EPYC)."]}}